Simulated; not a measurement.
{"formula": "PdSnSe4", "space_group": "C2/m", "property": "Bader charges", "method": {"name": "r²SCAN+rVV10, with Bader's analysis of the density", "program": "our DFT code", "known_error": "In our tests on over 100 crystals, our DFT code's and VASP's mean charges of an element differed by 0.01 e in the median, and by about 0.3 e at most, in perchlorates, where our DFT code's match a calculation with all the electrons."}, "notes": ["Sites are numbered by element in the order of the structure's list, and are given only where an element's atoms differ by 0.05 e or more.", "A Bader charge is not an oxidation state: in a salt it's usually smaller, and in an alloy it also counts how the atoms share the space.", "Our own script averages the atoms' charges, and gives any maximum of the density on a bond between two like atoms of a non-metal or metalloid to those atoms.", "The values leave out spin–orbit coupling."], "caution": "The crystal's structure or ground state is in some doubt; see the notes after the results.", "structure": {"cell": {"a": 11.631, "b": 3.782, "c": 6.48, "beta": 100.63}, "sites": [["Pd", "2a", 0, 0, 0], ["Sn", "2d", 0, 0.5, 0.5], ["Se", "4i", 0.1317, 0, 0.3571], ["Se", "4i", 0.3784, 0, 0.1062]], "relaxed_in": "r²SCAN+rVV10", "starting_structure": "a calculated one from the Open Quantum Materials Database"}, "values": {"mean_charges_e": {"Pd": 0.33, "Sn": 1.34, "Se": -0.42}, "charges_of_unlike_sites_e": {"Se1": -0.52, "Se2": -0.32}, "mean_basin_volumes_Å3": {"Pd": 15.5, "Sn": 16.6, "Se": 27.0}}, "ground_state": {"method": "r²SCAN+rVV10", "program": "our DFT code", "energy_above_hull_meV_per_atom": 0, "magnetic_order": "none"}, "notes_on_the_results": {"notes": ["The remaining notes are on the crystal's structure and ground state.", "The crystal's relaxation began in space group P-1 with 6 atoms in the primitive cell, and ended within 0.03 Å of the higher symmetry of space group C2/m.", "In r²SCAN+rVV10, a gap as narrow as this crystal's is often half the real one, or less."]}, "run_times": {"this_property": ["Our DFT code, r²SCAN+rVV10 single point with Bader charges (6 atoms, 300 k-points): 11 s on 16 vCPUs (AMD EPYC)."]}}